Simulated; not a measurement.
{"formula": "Ta3Mo5", "space_group": "Immm", "property": "electric field gradients and quadrupole couplings", "method": {"name": "r²SCAN", "program": "dft", "known_error": "In our tests on 74 crystals, 83 quadrupole couplings of various elements lay typically 10% from the measured ones, and within 25% four times in five, though small ones can be far off."}, "notes": ["The gradients are for atoms at rest. Vzz is the tensor's principal value of largest size. A coupling is the size of eQVzz/h, for the isotope's tabulated quadrupole moment Q (Stone, IAEA, INDC(NDS)-0833, 2021). A site's number counts its element's sites in the structure's order.", "Spin–orbit coupling is left out, which can move the gradients at and beside Ta. In our tests it moved some heavy elements' by next to nothing, and Bi's in Bi₂Se₃ by over half."], "caution": "Some of these results are doubtful; see the notes after them.", "structure": {"cell": {"a": 3.198, "b": 4.524, "c": 18.127}, "sites": [["Ta", "2a", 0, 0, 0], ["Ta", "4j", 0.5, 0, 0.3753], ["Mo", "2c", 0.5, 0.5, 0], ["Mo", "4i", 0, 0, 0.2474], ["Mo", "4j", 0.5, 0, 0.1287]], "relaxed_in": "r²SCAN", "starting_structure": "a calculated one from the Alexandria database"}, "values": {"sites": {"Ta1": {"Vzz_1e21_V_per_m2": -1.35, "asymmetry": 0.33, "isotope": "181Ta", "quadrupole_coupling_size_MHz": 104, "highest_NQR_line_MHz": 22.0}, "Ta2": {"Vzz_1e21_V_per_m2": -0.81, "asymmetry": 0.67, "isotope": "181Ta", "quadrupole_coupling_size_MHz": 62.2, "highest_NQR_line_MHz": 12.7}, "Mo1": {"Vzz_1e21_V_per_m2": 1.24, "asymmetry": 0.59, "Vzz_axis": "along b", "isotope": "95Mo", "quadrupole_coupling_size_MHz": 0.657, "highest_NQR_line_MHz": 0.186}, "Mo2": {"Vzz_1e21_V_per_m2": 1.11, "asymmetry": 0.43, "Vzz_axis": "along a", "isotope": "95Mo", "quadrupole_coupling_size_MHz": 0.589, "highest_NQR_line_MHz": 0.171}, "Mo3": {"Vzz_1e21_V_per_m2": 0.68, "asymmetry": 0.28, "Vzz_axis": "along b", "isotope": "95Mo", "quadrupole_coupling_size_MHz": 0.362, "highest_NQR_line_MHz": 0.107}}}, "ground_state": {"method": "r²SCAN", "program": "dft", "energy_above_hull_meV_per_atom": 4, "magnetic_order": "none"}, "notes_on_the_results": {"notes": ["At Mo1, a coarser mesh of k-points changes the gradient by 9%.", "At Mo3, a coarser mesh of k-points changes the gradient by 15%.", "By Löwdin's projections, Mo1's d orbitals hold 5.43 electrons, and dxy + dx²−y² − (dxz + dyz)/2 − dz² is +0.02, with z along the axis of Vzz; Mo2's d orbitals hold 5.26 electrons, and dxy + dx²−y² − (dxz + dyz)/2 − dz² is +0.01, with z along the axis of Vzz; Mo3's d orbitals hold 5.37 electrons, and dxy + dx²−y² − (dxz + dyz)/2 − dz² is −0.05, with z along the axis of Vzz. These counts move charge from anions to cations, so they compare only between sites with like neighbours, and to about 0.03 electron. A positive imbalance makes Vzz more positive, but uneven p orbitals, which aren't counted, often outweigh it.", "At Ta1 and Ta2, a coarser mesh of k-points may change the gradient by up to a quarter, or by 0.04 × 10²¹ V/m² where it is small."]}, "run_times": {"this_property": ["r²SCAN single point with electric field gradients, 2 runs (8 atoms): 12 s (3,240 k-points) and 12 s (1,620 k-points) on 16 vCPUs (AMD EPYC).", "r²SCAN single point (8 atoms, 640 k-points): 27 s on 4 vCPUs (AMD EPYC).", "Together these used 8.2 vCPU-minutes."]}}